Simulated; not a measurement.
{"formula": "Sr2IrGa3", "space_group": "P6_3/mmc", "property": "relaxed structure and formation energy", "method": {"name": "r²SCAN", "program": "dft", "known_error": "On alloys and other crystals with few anions or none in our tests, it missed measured formation enthalpies by 0.05 eV per atom and volumes by 1.5% on average. Its competing phases and elements may have used any of our builds. Put on one zero, their energies agreed within 0.13 meV per atom in nine of ten, but about one magnetic run in fifty ended in another state."}, "notes": ["A learned potential took the relaxation's first steps, and DFT finished it. No distortion of lower symmetry was looked for, except any that an order of spins or orbitals brings, so the crystal may be unstable against one.", "The values with spin–orbit coupling rest on a further run, with no atom moved. All the others leave it out.", "The hull is built from a list of measured and predicted phases of these elements, in the same method. Most of those were relaxed by a learned potential and then loosely by DFT, which in a few left the potential's cell as it was.", "In our tests the cohesive energies of 22 transition metals missed by 0.4 eV per atom on average, and a compound carries its elements' errors in proportion.", "The states at the Fermi level are averaged over about 0.1 eV.", "The formation energy is relative to fcc Sr (ferromagnetic in r²SCAN, unlike the real metal; the moments lower that metal by about 8 meV per Sr atom), fcc Ir and α-Ga.", "Our list of phases has no other structure of this formula, so none was compared."], "structure": {"cell": {"a": 5.792, "c": 8.75}, "sites": [["Sr", "4f", "1/3", "2/3", 0.0496], ["Ir", "2a", 0, 0, 0], ["Ga", "6h", 0.8464, 0.6928, 0.25]], "relaxed_in": "r²SCAN", "before_relaxation": {"source": "a calculated one from the Alexandria database", "space_group": "P6_3/mmc", "cell": {"a": 5.812, "c": 8.872}, "sites": [["Sr", "4f", "1/3", "2/3", 0.05], ["Ir", "2a", 0, 0, 0], ["Ga", "6h", 0.8444, 0.6888, 0.25]]}}, "values": {"formation_energy_eV_per_atom": -0.57, "energy_above_hull_meV_per_atom": 35, "cohesive_energy_eV_per_atom": 3.78, "band_gap_eV": 0.0, "states_at_fermi_level_per_eV_per_atom": 0.43, "unenhanced_sommerfeld_coefficient_mJ_per_K2_per_mol_of_atoms": 1.01, "density_g_per_cm3": 7.53, "volume_Å3_per_atom": 21.18, "magnetic_order": "none", "formation_energy_with_spin_orbit_eV_per_atom": -0.569, "band_gap_with_spin_orbit_eV": 0.0, "states_at_fermi_level_with_spin_orbit_per_eV_per_atom": 0.42, "dimensions_of_bonding": 3, "is_polar": false, "nearest_neighbours_Å": {"Ga–Ga": 2.67, "Ir–Ga": 2.68, "Sr–Ga": 3.18}, "neighbours": {"Sr": "9 Ga (3 at 3.18 and 6 at 3.39 Å), 3 Ir at 3.37 Å and 4 Sr (3 at 3.45 and 1 at 3.51 Å)", "Ir": "6 Ga at 2.68 Å and 6 Sr at 3.37 Å [icosahedron]", "Ga": "4 Ga (2 at 2.67 and 2 at 3.12 Å), 2 Ir at 2.68 Å and 6 Sr (2 at 3.18 and 4 at 3.39 Å) [icosahedron]"}, "lowest_mixture_of_other_formulas": [{"formula": "Sr3Ir2Ga3", "space_group": "Pnma", "share_of_atoms": 0.444, "formation_energy_eV_per_atom": -0.586, "structure_is_from": "Alexandria"}, {"formula": "SrGa2", "space_group": "P6/mmm", "share_of_atoms": 0.417, "formation_energy_eV_per_atom": -0.602, "structure_is_from": "the Materials Project"}, {"formula": "SrIr2Ga2", "space_group": "Fddd", "share_of_atoms": 0.139, "formation_energy_eV_per_atom": -0.674, "structure_is_by_analogy": true}], "energy_above_that_mixture_meV_per_atom": 35}, "notes_on_the_results": {"notes": ["The relaxed crystal is itself among the listed phases, one from Alexandria.", "No lower state came from starting with parallel or opposed spins."]}, "run_times": {"relaxation_and_ground_state": ["The learned potential PET-MAD, first guess at the structure, which DFT may not use (12 atoms): 16 s on 4 vCPUs (AMD EPYC).", "r²SCAN single point, 6 runs (12 atoms): from 11 s (144 k-points, light settings) to 18 s (486 k-points) on 4 vCPUs (AMD EPYC), summing to 89 s.", "r²SCAN single point, 3 runs (24 atoms, 72 k-points, spin-polarised, light settings): 10 to 31 s each on 16 vCPUs (AMD EPYC), summing to 57 s.", "r²SCAN relaxation (12 atoms, 245 k-points, 5 steps): 11 s on 16 vCPUs (AMD EPYC).", "r²SCAN single point with band energies (12 atoms, 245 k-points, bands at 95 k-points): 13 s on 16 vCPUs (AMD EPYC).", "r²SCAN single point with density of states (12 atoms, 100 k-points, 800-point k-mesh for the density of states): 25 s on 4 vCPUs (AMD EPYC).", "r²SCAN+SOC single point with density of states (12 atoms, 100 k-points, 800-point k-mesh for the density of states): 24 s on 16 vCPUs (AMD EPYC).", "Together these used 37 vCPU-minutes."]}}